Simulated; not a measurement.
{"formula": "AlN", "space_group": "P6_3mc", "property": "point defect", "of": {"defect": "As on Al's site"}, "method": {"name": "r²SCAN supercell at one k-point, searched from several starting structures in PBEsol, corrected for its size, and set against HSE06's band edges, with the energies of the states that are stable or nearly so from a larger supercell of 156 atoms", "program": "VASP 6.6.1, with our DFT code for the band edges and the permittivity, and pydefect 0.10.1 for the correction", "known_error": "This sort of defect wasn't checked systematically, but donors' levels deeper than 0.1 eV were 0.4 eV from measured ones on average, and anion vacancies' 0.6 eV; formation energies were 0.5 eV off for Schottky and Frenkel pairs, nearly all in halides, and a like calculation of neutral oxygen vacancies was 0.8 eV off; those tests had no larger supercell."}, "notes": ["Charges from +2 to −4 were calculated, in a supercell of 64 atoms whose images lie 9.6 Å apart. There, at one mean-value k-point, away from Γ, VASP relaxed 27 defect structures with PBEsol, and then, with r²SCAN, the best at each charge that the defect held. A relaxation stops, often at its first step in the second functional, once it is predicted to gain under 4 meV more in the first or 8 meV in the second, and that gain is counted. One that runs out of steps may have up to 50 meV left. The size correction (after Kumagai and Oba) uses a static permittivity of 7.7 to 9.1 by axis.", "The remaining notes are on the crystal's structure and ground state.", "The gap in r²SCAN is typically 20 to 30% too narrow, by our tests."], "caution": "The crystal's structure or ground state is in some doubt; see the notes after the results.", "values": {"host_band_gap_eV": 5.6, "stable_charges": [2, 0, -1, -2], "transition_levels": [{"charges": "+2/0", "above_valence_band_eV": 3.29, "below_conduction_band_eV": 2.31}, {"charges": "0/-1", "above_valence_band_eV": 4.64, "below_conduction_band_eV": 0.96}, {"charges": "-1/-2", "above_valence_band_eV": 4.66, "below_conduction_band_eV": 0.94}], "formation_energy_with_fermi_level_at_valence_band_top_eV": {"+2": -2.06, "+1": 1.4, "0": 4.52, "-1": 9.16, "-2": 13.82, "-3": 19.48, "-4": 25.16}, "formation_energy_with_fermi_level_in_mid_gap_eV": 3.54, "growth_for_these_energies": {"favours_the_defect": "most", "chemical_potentials_from_elements_at_0_K_eV": {"As": 0.0, "Al": -2.23}, "in_equilibrium_with": ["elemental As", "N₂ gas at 1000 K and 1 bar"]}, "unpaired_electrons": {"+2": 0, "0": 0, "-1": 1, "-2": 0}, "capture_of_a_carrier": {"charge_before": 0, "captures": "hole", "zero_phonon_line_eV": 3.12, "relaxation_energy_eV": 1.26, "mean_phonon_energy_meV": 57, "huang_rhys_factor": 22.0, "classical_barrier_to_nonradiative_capture_eV": 0.69, "emission_peak_if_radiative_eV": 1.86, "emission_width_at_300_K_eV": 0.7}}, "structure": {"cell": {"a": 3.107, "c": 4.979}, "sites": [["Al", "2b", "1/3", "2/3", 0], ["N", "2b", "1/3", "2/3", 0.3816]], "relaxed_in": "r²SCAN", "starting_structure": "a measured one from the Crystallography Open Database"}, "ground_state": {"method": "r²SCAN", "program": "our DFT code", "energy_above_hull_meV_per_atom": 0, "magnetic_order": "none"}, "notes_on_the_results": {"notes": ["Aligned by the mean electrostatic potential, HSE06's valence-band top lies 0.67 eV below r²SCAN's, and its conduction-band bottom 0.02 eV above r²SCAN's, whose gap is 4.91 eV with the supercell's settings. Unless it is said below, a deep level stays put while those edges move, so its depth changes by that edge's shift.", "With r²SCAN, VASP also relaxed the states that are stable or nearly so in a larger supercell, of 156 atoms whose images lie 12.3 Å apart, and corrected them likewise. That changed their energies by −0.06 eV at +2, −0.05 eV at +1, +0.12 eV at 0, +0.07 eV at −1, +0.10 eV at −2, +0.15 eV at −3 and +0.23 eV at −4. The results include those changes, while the structures, the relaxation that follows a capture and any other state's energy are the first cell's. Counting from the valence-band top, the first cell alone gave (+2/0) at 3.20 eV; (0/−2) at 4.66 eV.", "The level (+2/0) takes more than one electron at once (negative U), and there the charge +1 lies 0.17 eV higher.", "At a charge of +2, it has 4 N at 1.83 Å, where Al had 4 N at 1.89 Å. At a charge of 0, it has 3 N at 1.93 Å, where Al had 4 N at 1.89 Å (of which 1 N is now 2.71 Å away), and one N atom has moved 0.8 Å away from the defect's site. At a charge of −1, with one unpaired electron and 77% of the atoms' spin on one As and one N, it has 2 N at 1.96 Å, where Al had 4 N at 1.89 Å (of which 2 N are now 2.48 to 2.57 Å away), and lies 0.4 Å off the site, and one N atom has moved 0.8 Å away from the defect's site. At a charge of −2, it has 2 N at 2.01 Å, where Al had 4 N at 1.89 Å (of which 2 N are now 2.51 to 2.88 Å away), and lies 0.5 Å off the site, and one N atom has moved 0.8 Å away from the defect's site.", "At a charge of −4 it or the atoms near it can rearrange, but the best such structure that was found misses being stable by 0.14 eV where it comes nearest: it has 2 N at 2.09 to 2.37 Å and 1 Al at 2.40 Å, where Al had 4 N at 1.89 Å (of which 2 N are now 2.88 Å away), and lies 0.7 Å off the site, and one N atom has moved 0.8 Å away from the defect's site.", "At a charge of 0 the defect can capture a hole from the valence-band top, which frees 3.12 eV. The atoms then move, by 3.8 amu^½ Å in mass-weighted distance, and give 1.26 eV to phonons, so the emission peaks at 1.86 eV. Of that relaxation, 0.27 eV is the correction for the cell's size, mostly for the ions' polarisation beyond it. The motion and its forces are only those within the cell. By the forces that set off that motion, the phonons' mean energy is 57 meV, and so the Huang–Rhys factor is 22. That makes the band 0.63 eV wide at half its height in the cold, and 0.70 eV at 300 K. The two states' parabolas cross 0.69 eV up, which is the classical barrier to capture without light. Any error in HSE06's gap passes into these energies. This capture is at the level (+1/0), 3.12 eV above the valence-band top and 2.48 eV below the conduction-band bottom. That isn't among the levels above, since the state at a charge of +1 misses being stable by 0.17 eV where it comes nearest. In that state, with one unpaired electron and 89% of the atoms' spin on one As and four N, it has 4 N at 1.97 Å, where Al had 4 N at 1.89 Å. Stiff modes rule the phonons' mean energy, so the Huang–Rhys factor is a lower bound. In our tests in GaN, this method's emission peaks were 0.15 to 0.9 eV too low.", "N₂ is taken as no richer than at 1000 K and 1 bar, and all else is at 0 K. With the Fermi level less than 1.03 eV above the valence-band top its energy is below zero, so it would form until it had pushed the Fermi level back.", "The size correction reaches 3.5 eV in the first supercell, so the energy at a charge of −3 and −4 is less sure. The charge −1 is stable by only 0.01 eV, which is within this method's error, so it may not be stable at all. Only the nearest neighbours are listed, so longer bonds may be left out. HSE06 often makes so wide a gap too narrow, by a few tenths of an eV or, in the widest, by over 2 eV, so levels may lie further from one edge or both than is given, and one just inside the true gap may be missed. The edges' error also passes into the formation energies of charged states, and of those with a shallow or localised carrier.", "The functionals r²SCAN, HSE06 and DD-RSH-CAM agree that this defect can turn positive (a donor level) or negative (an acceptor level), but not on its charges: in r²SCAN it is stable at a charge of +2, 0, −1 and −2; in HSE06 and DD-RSH-CAM at +2, 0, −2 and −4. A level counts here however deep it is, and needn't dope the crystal. Further charges may be stable in HSE06 and DD-RSH-CAM. Of the levels that can be compared, (+2/0) differs most: r²SCAN, HSE06 and DD-RSH-CAM put it 59%, 58% and 62% of the way up their gaps, and differ by 4% of the gap. These results aren't independent: each hybrid starts from r²SCAN's structures and spins and tries no other charge, and r²SCAN takes HSE06's band edges.", "Across a series of dopants on Al's site in this crystal, r²SCAN, HSE06 and DD-RSH-CAM mostly agree on the trend of the levels that all three give as values. Among 11 dopants, 52 pairs of those levels have the same charges and lie at least 5% of the gap apart in some functional, and all three put 49 of these pairs in the same order. That leaves out any level that one of them doesn't settle, on which they may agree less. On whether a dopant can turn positive, negative, both or neither anywhere in the gap, they agree for 10 of the 13 whose stable charges all three give.", "The remaining notes are on the crystal's structure and ground state.", "Only estimates put some other structures of this formula higher, so one may still be lower. They rest partly on a stored DFT result in our DFT code's r²SCAN, and partly on structures that a learned potential relaxed, and DFT didn't."]}, "run_times": {"this_property": ["Our DFT code, r²SCAN single point (4 atoms, 320 k-points): 4 s on 4 vCPUs (AMD EPYC).", "Our DFT code, HSE06 single point (4 atoms, 144 k-points): 3 s on 16 vCPUs (AMD EPYC).", "Our DFT code, r²SCAN single point with band energies (4 atoms, 600 k-points, bands at 4 k-points): 4 s on 4 vCPUs (AMD EPYC).", "Our DFT code, r²SCAN DFPT Γ-point phonons, permittivity and Born charges with their ground state (4 atoms, 320 k-points, further k-points of its own for the field's response): 8 s on 4 vCPUs (Intel Xeon).", "pydefect, finite-size charge corrections, 36 runs: 1 to 3 s each on 4 vCPUs (AMD EPYC), summing to 68 s.", "Its runs, timed or not, include those on the perfect crystal, and any on an element, but not those behind its hull of competing phases."]}}